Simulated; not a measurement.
{"material": "amorphous Ge₄₇Se₅₃", "family": "infrared chalcogenide glasses", "design": {"base": "Ge", "second": "Se", "second_percent": 53, "third": null, "third_percent": 0, "fourth": null, "fourth_percent": 0}, "nominal_atomic_percent": {"Ge": 47.0, "Se": 53.0}, "method": "A learned potential (a NEP) cooled 6 melts of about 100 atoms (starting temperature 1200 K) at 0.7 K/ps, under 0.3 GPa, and another, PET-MAD, annealed them. r²SCAN+rVV10 then relaxed each glass's atoms and volume at 0 K. The melts were cooled under a load, which was chosen to bring six trial glasses near their measured densities. So fast a quench leaves more disorder than a real glass has, and the composition may really crystallise or unmix. VASP then calculated the cells in r²SCAN+rVV10 at one k-point, without spin. A cell counts as relaxed if no force is over 0.15 eV/Å. A learned potential proposes how the ions follow a strain or a field, and directions in which it slides are pinned. That can leave one cell's modulus a fifth too high. The moduli are Voigt's averages, an upper bound. Neighbours are counted within 0.4 Å of the sum of their covalent radii but not across four-membered rings, and their means are over the atoms. The mean bond length averages each kind of bond's median. The formation energy is from the elements' crystals and molecules, whose runs had their own cutoff and k-meshes, with no correction. The electrons' responses are plain r²SCAN's. The spectrum is of independent electrons on a finer mesh, with the empty bands raised by HSE06's shift. Tauc's line is fitted where α is 100,000 to 400,000 per cm. The index is at 1550 nm, from that spectrum alone. The index leaves out the defects' absorption, below the Tauc gap or under 0.25 eV in r²SCAN. A nearly gapless cell's index can be a fifth from the others'.", "check_against_measurements": {"summary": "Against measurements on chalcogenide films and glasses, this method's mean error, and its root-mean-square error in a change, were: density 3% low and 4% (32 cases, and 1 with no value); Young's modulus 14% low and 20% (32 cases); index 7% high and 11% (18 cases); dielectric constant κ 4% high and 24% (8 cases, and 2 with no value); Tauc gap 22% low and 29% (27 cases). Over amorphous materials of all sorts, they were 1% high and 2% for 50 bond lengths, and 1% high and 13% for 53 coordination numbers. Between like materials the Tauc gap did no better than predicting no change. There were too few cases to judge dielectric constant κ. No formation energy or thermal conductivity was compared.", "properties": {"density": {"bar": "met", "least_change_taken_as_resolved": "10%"}, "Young's modulus": {"bar": "missed, with an error in a change of 20%, against a bar of 13% and 44% for predicting no change", "least_change_taken_as_resolved": "22%"}, "refractive index": {"bar": "missed, with an error in a change of 11%, against a bar of 3.5% and 22% for predicting no change", "least_change_taken_as_resolved": "13%"}, "mean bond length": {"bar": "missed, with an error in a change of 2.7% among films, against a bar of 2% and 22% for predicting no change", "least_change_taken_as_resolved": "4%"}, "mean coordination number": {"bar": "missed, with an error in a change of 13% (15% among films), against a bar of 10% and 69% for predicting no change", "least_change_taken_as_resolved": "17%"}}, "failed": {"Tauc gap, between like materials": "an error in a change of 29%, against a bar of 9% and 24% for predicting no change"}}, "remarks": ["Tauc's line is fitted to the cells' mean r²SCAN spectrum of independent electrons, raised by that much, where α is 100,000 to 400,000 cm⁻¹."], "density_g_per_cm3": {"mean": 4.691, "standard_error": 0.025, "cells": 6}, "youngs_modulus_gpa": {"mean": 27.506, "standard_error": 1.125, "cells": 6}, "refractive_index": {"mean": 3.315, "standard_error": 0.038, "cells": 4}, "static_dielectric_constant": {"mean": 20.154, "standard_error": 0.684, "cells": 4}, "tauc_gap_ev": {"mean": 0.99, "standard_error": 0.061, "cells": 4}, "mean_coordination": {"mean": 2.93, "standard_error": 0.012, "cells": 6}, "mean_bond_length_angstrom": {"mean": 2.475, "standard_error": 0.012, "cells": 6}, "formation_energy_ev_per_atom": {"mean": -0.138, "standard_error": 0.002, "cells": 6}, "reuss_lower_bound_on_youngs_modulus_gpa": 25.171, "neighbours": {"Ge": {"Ge": {"number": 0.865, "median_distance_angstrom": 2.537}, "Se": {"number": 2.684, "median_distance_angstrom": 2.464}}, "Se": {"Ge": {"number": 2.381, "median_distance_angstrom": 2.464}}}, "spectrum": {"note": "Near and below the gap it includes the defect states that so fast a quench leaves.", "photon_energy_ev": [0.5, 1.0, 1.5, 2.0, 2.5, 3.0, 3.5, 4.0], "epsilon_2": [0.003, 0.694, 2.567, 5.066, 7.103, 8.793, 10.371, 11.267]}, "notes_on_the_results": {"remarks": ["HSE06's highest filled and lowest empty levels at Γ, which may be a defect's, lie 1.05, 0.70, 0.89, 0.91 eV apart in the cells. It puts the six levels on each side of the gap 0.39 eV further apart, on average, than r²SCAN does.", "The cells' own indices are 3.378, 3.313, 3.207, 3.358, and those cells' mean density is 4.711 g/cm³."]}, "run_times": ["melt and quench on a learned NEP in LAMMPS, and an anneal on PET-MAD-S 1.6, 6 runs (100 atoms): 844 to 1,565 s each on 4 vCPUs (AMD EPYC).", "r²SCAN+rVV10 relaxation in VASP, 6 runs (100 atoms): 319 to 1,264 s each on 16 vCPUs (AMD EPYC, Intel Xeon).", "r²SCAN response to a field in VASP, 4 runs (100 atoms): 2,264 to 3,148 s each on 16 vCPUs (AMD EPYC).", "r²SCAN+rVV10 force constants in VASP, 4 runs (100 atoms): 411 to 595 s each on 16 vCPUs (AMD EPYC, Intel Xeon).", "r²SCAN+rVV10 elastic constants in VASP, 6 runs (100 atoms): 568 to 1,225 s each on 16 vCPUs (AMD EPYC, Intel Xeon).", "HSE06 levels in VASP, 4 runs (100 atoms): 133 to 157 s each on 16 vCPUs (AMD EPYC, Intel Xeon).", "r²SCAN optical spectrum in VASP, 4 runs (100 atoms): 314 to 632 s each on 16 vCPUs (AMD EPYC, Intel Xeon)."]}